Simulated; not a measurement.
{"formula": "Mg2TaPd8", "space_group": "C2/m", "property": "orbital make-up of the electronic states", "method": {"name": "r²SCAN, with Löwdin's projections of the states", "program": "our DFT code", "known_error": "In our tests on 61 crystals, our DFT code and VASP agreed within 0.05 eV on a centre and 1 point on a share nine times in ten, but another choice of orbitals often changes a share by 10 to 60% of itself, and typically moves a centre by 0.1 eV, or by 0.3 for an early metal's d and 0.7 for a metal's p."}, "notes": ["Our DFT code projects the states on free atoms' orbitals, made orthogonal by Löwdin's method, and our own script averages over energy, so counts and shares are approximate.", "A shell's centre is the mean energy of the middle 80% of its filled states, over all its element's atoms, and its marks are the means around their 10% and 90% points. Its count includes its share of the bonds, so a formally empty shell has one too.", "Energies are from the Fermi level, and states are counted down to −12 eV, or −17 for Ta 5d. A shell may have gaps between its marks, so its centre is a mean and needn't be a level. Weight in a distant band can pull a mark far out, and the centre too.", "Densities of states are of both spins, and are converged to about 5%, except beside narrow peaks and in dips. Those at the Fermi level are averaged over about 0.1 eV, so beside a steep edge they take in its tail.", "The rest of the states lies in shells that aren't named, such as most elements' outer s, or in no orbital, as between the atoms. Most metals' empty p shells aren't projected on, so their neighbours' counts and shares take in part of that weight.", "These states are calculated without spin–orbit coupling, which would split Ta 5d."], "structure": {"cell": {"a": 14.105, "b": 3.997, "c": 6.246, "beta": 106.58}, "sites": [["Mg", "4i", 0.279, 0, 0.3493], ["Ta", "2a", 0, 0, 0], ["Pd", "4i", 0.0932, 0, 0.4487], ["Pd", "4i", 0.1786, 0, 0.9163], ["Pd", "4i", 0.3633, 0, 0.8211], ["Pd", "4i", 0.4588, 0, 0.2716]], "relaxed_in": "r²SCAN", "starting_structure": "a calculated one from the Alexandria database"}, "values": {"filled_shells": {"Ta 5d": {"electrons_per_atom": 3.6, "centre_eV": -3.36, "lower_mark_eV": -5.2, "upper_mark_eV": -0.5}, "Pd 4d": {"electrons_per_atom": 9.4, "centre_eV": -3.01, "lower_mark_eV": -4.9, "upper_mark_eV": -1.2}}, "states_at_the_fermi_level_per_eV_per_atom": 0.51, "mean_states_per_eV_per_atom_in_ranges_from_the_fermi_level": {"−1.5 to 0 eV": 0.86, "−0.3 to 0 eV": 0.49, "0 to 0.3 eV": 0.47, "0 to 1.5 eV": 0.41}, "shares_at_the_fermi_level_percent": {"Pd 4d": 43, "Ta 5d": 20, "the rest": 37}, "states_at_the_fermi_level_per_eV_per_atom_of_its_element": {"Ta 5d": 1.11, "Pd 4d": 0.3}}, "ground_state": {"method": "r²SCAN", "program": "our DFT code", "energy_above_hull_meV_per_atom": 79, "magnetic_order": "none"}, "notes_on_the_results": {"notes": ["Within 1.5 eV of the Fermi level the density of states, per eV and atom and averaged over about 0.1 eV, is highest (1.42) at the lower end of that range. Within 1.5 eV of the Fermi level it is lowest (0.30) at +1.25 eV."]}, "run_times": {"this_property": ["Our DFT code, r²SCAN single point with density of states (11 atoms, 486 k-points, 3,179-point k-mesh for the density of states): 1.9 min on 16 vCPUs (Intel Xeon)."]}}